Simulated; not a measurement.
{"formula": "Ti2AgAu", "space_group": "P4mm", "property": "relaxed structure and formation energy", "method": {"name": "r²SCAN", "program": "our DFT code", "known_error": "On alloys and other crystals with few anions or none in our tests, it missed measured formation enthalpies by 0.05 eV per atom and volumes by 1.5% on average. Its competing phases and elements may have used any of our builds. Put on one zero, their energies agreed within 0.13 meV per atom in nine of ten, but about one magnetic run in fifty ended in another state."}, "notes": ["A learned potential took the relaxation's first steps, and DFT finished it. No distortion of lower symmetry was looked for, except any that an order of spins or orbitals brings, so the crystal may be unstable against one.", "The values with spin–orbit coupling rest on a further run, with no atom moved. All the others leave it out. In our tests on six compounds, our DFT code and VASP differed by 0.01 eV per atom on average in the coupling's effect on the formation energy.", "The hull is built from a list of measured and predicted phases of these elements, in the same method. Most of those were relaxed by a learned potential and then loosely by DFT, which in a few left the potential's cell as it was.", "In our tests the cohesive energies of 22 transition metals missed by 0.4 eV per atom on average, and a compound carries its elements' errors in proportion.", "The states at the Fermi level are averaged over about 0.1 eV.", "A label such as Ti1 counts that element's sites, in the structure's order.", "The formation energy is relative to ω-Ti (lower in r²SCAN than its usual form), fcc Ag and fcc Au.", "Our list of phases has no other structure of this formula, so none was compared."], "values": {"formation_energy_eV_per_atom": -0.258, "energy_above_hull_meV_per_atom": 54, "cohesive_energy_eV_per_atom": 4.17, "band_gap_eV": 0.0, "states_at_fermi_level_per_eV_per_atom": 0.5, "unenhanced_sommerfeld_coefficient_mJ_per_K2_per_mol_of_atoms": 1.18, "density_g_per_cm3": 9.89, "volume_Å3_per_atom": 16.82, "magnetic_order": "none", "formation_energy_with_spin_orbit_eV_per_atom": -0.274, "band_gap_with_spin_orbit_eV": 0.0, "states_at_fermi_level_with_spin_orbit_per_eV_per_atom": 0.5, "dimensions_of_bonding": 3, "is_polar": true, "nearest_neighbours_Å": {"Ti–Au": 2.73, "Ti–Ag": 2.77}, "neighbours": {"Ti1": "4 Au at 2.73 Å, 8 Ti (4 at 2.84 and 4 at 3.29 Å) and 2 Ag at 3.08 and 3.13 Å", "Ti2": "4 Ag at 2.77 Å, 8 Ti (4 at 2.84 and 4 at 3.29 Å) and 2 Au at 3.06 and 3.15 Å", "Ag": "6 Ti (4 at 2.77, 1 at 3.08 and 1 at 3.13 Å), 4 Au at 2.86 Å and 4 Ag at 3.29 Å", "Au": "6 Ti (4 at 2.73, 1 at 3.06 and 1 at 3.15 Å) and 4 Ag at 2.86 Å"}, "shortest_distances_of_other_pairs_Å": {"Au–Au": 3.29}, "lowest_mixture_of_other_formulas": [{"formula": "Ti3Au", "space_group": "Pm-3n", "share_of_atoms": 0.5, "formation_energy_eV_per_atom": -0.387, "structure_is_from": "the Materials Project"}, {"formula": "TiAu", "space_group": "Pmma", "share_of_atoms": 0.25, "formation_energy_eV_per_atom": -0.478, "structure_is_from": "the Materials Project"}, {"formula": "Ag", "share_of_atoms": 0.25}], "energy_above_that_mixture_meV_per_atom": 54}, "structure": {"cell": {"a": 3.292, "c": 6.207}, "sites": [["Ti", "1a", 0, 0, 0], ["Ti", "1b", 0.5, 0.5, 0.2633], ["Ag", "1a", 0, 0, 0.504], ["Au", "1b", 0.5, 0.5, 0.7711]], "relaxed_in": "r²SCAN", "before_relaxation": {"source": "a calculated one from the Open Quantum Materials Database", "space_group": "P4mm", "cell": {"a": 3.291, "c": 6.257}, "sites": [["Ti", "1a", 0, 0, 0], ["Ti", "1b", 0.5, 0.5, 0.2558], ["Ag", "1a", 0, 0, 0.497], ["Au", "1b", 0.5, 0.5, 0.7679]]}}, "notes_on_the_results": {"notes": ["No lower state came from starting with parallel spins."]}, "run_times": {"relaxation_and_ground_state": ["The learned potential PET-MAD, first guess at the structure, which DFT may not use (4 atoms): 13 s on 4 vCPUs (AMD EPYC).", "Our DFT code, r²SCAN single point, 4 runs (4 atoms): from 5 s (648 k-points, light settings) to 12 s (648 k-points, spin-polarised, light settings) on 4 vCPUs (AMD EPYC), summing to 32 s.", "Our DFT code, r²SCAN relaxation (4 atoms, 512 k-points, 5 steps): 9 s on 4 vCPUs (AMD EPYC).", "Our DFT code, r²SCAN relaxation (4 atoms, 3,150 k-points, 5 steps): 17 s on 16 vCPUs (AMD EPYC).", "Our DFT code, r²SCAN single point with band energies (4 atoms, 648 k-points, bands at 288 k-points): 13 s on 4 vCPUs (AMD EPYC).", "Our DFT code, r²SCAN single point with density of states (4 atoms, 1,944 k-points): 13 s on 4 vCPUs (AMD EPYC).", "Our DFT code, r²SCAN+SOC single point with density of states (4 atoms, 1,944 k-points): 19 s on 16 vCPUs (AMD EPYC).", "Together these used 15 vCPU-minutes."]}}